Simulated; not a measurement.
{"formula": "Sr2CuAl", "space_group": "R3m", "property": "orbital make-up of the electronic states", "method": {"name": "r²SCAN+rVV10, with Löwdin's projections of the states", "program": "our DFT code", "known_error": "In our tests on 61 crystals, our DFT code and VASP agreed within 0.05 eV on a centre and 1 point on a share nine times in ten, but another choice of orbitals often changes a share by 10 to 60% of itself, and typically moves a centre by 0.1 eV, or by 0.3 for an early metal's d and 0.7 for a metal's p."}, "notes": ["Our DFT code projects the states on free atoms' orbitals, made orthogonal by Löwdin's method, and our own script averages over energy, so counts and shares are approximate."], "caution": "The crystal's structure or ground state is in some doubt; see the notes after the results.", "structure": {"cell": {"a": 4.396, "c": 24.184}, "sites": [["Sr", "3a", 0, 0, 0], ["Sr", "3a", 0, 0, 0.174], ["Cu", "3a", 0, 0, 0.4201], ["Al", "3a", 0, 0, 0.7536]], "relaxed_in": "r²SCAN+rVV10", "starting_structure": "a calculated one from the Alexandria database"}, "values": {"filled_shells": null, "shares_at_the_fermi_level_percent": null}, "ground_state": {"method": "r²SCAN+rVV10", "program": "our DFT code", "energy_above_hull_meV_per_atom": 69, "magnetic_order": "ferromagnetic", "kind_of_order_is_decided_in_this_method": false}, "notes_on_the_results": {"notes": ["A run for this analysis departs from the ground state's: a moment differs by 0.30 μB. So one of the two isn't converged, or they are in different states. For that reason its figures, which follow, don't count as the crystal's values. Filled states per atom, of the shells that this analysis covers, with their centre, and in brackets their mean energies around the 10% and the 90% mark: Cu 3d, 9.8 electrons at −3.13 eV (−3.49 to −2.78); Al 3p, 3.1 electrons at −1.65 eV (−3.80 to −0.21). Energies are from the Fermi level, and states are counted down to −12 eV, or −17 for Al 3p. A shell may have gaps between its marks, and a little weight in a distant band can pull either one far out.", "A run for this analysis departs from the ground state's: a moment differs by 0.30 μB. So one of the two isn't converged, or they are in different states. For that reason its figures, which follow, don't count as the crystal's values. States at the Fermi level, per eV and per atom of each element: Sr 4d 0.551, Cu 3d 0.074 and Al 3p 1.020. So the states there are 40% Sr 4d, 3% Cu 3d, 37% Al 3p and 21% in other orbitals. The d shell of Sr is wide enough to take in part of its neighbours' states, so its share can be too high. All the states, of both spins, per eV and atom: 0.693 at the Fermi level. Below it they average 0.696 over 0.3 eV and 0.607 over 1.5 eV, and above it 1.055 and 0.874. Within 1.5 eV of the Fermi level, and averaged over about 0.1 eV, that density is highest (1.09) at +1.10 eV. It is lowest (0.42) at −1.00 eV.", "The remaining notes are on the crystal's structure and ground state.", "The magnetic order is undecided, since no order with opposed spins was tried. DFT often gives a metal weak moments that the real one lacks, so this one's may not be real."]}, "run_times": {"this_property": ["Our DFT code, r²SCAN+rVV10 single point with density of states, 4 runs (4 atoms, 18×18×18 k-mesh for the density of states, spin-polarised): from 63 s (10×10×10 k-mesh) to 2.3 min (14×14×14 k-mesh) on 16 vCPUs (AMD EPYC), summing to 6.6 min.", "Of these, the runs added for the analysis of the shells (methods run: r²SCAN+rVV10) used 49 vCPU-minutes.", "Of these, the runs added for the analysis of the Fermi level (methods run: r²SCAN+rVV10) used 57 vCPU-minutes.", "A calculation may also rest on runs that weren't added for it."]}}